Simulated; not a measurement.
{"formula": "ZnTa2O6", "space_group": "P4_2/mnm", "property": "point defect", "of": {"defect": "interstitial Zn"}, "method": {"name": "HSE06 supercell at one k-point, with the atoms held where r²SCAN left them after a search in PBEsol, and corrected for its size", "program": "VASP 6.6.1, with our DFT code for the band gap and the permittivities, and pydefect 0.10.1 for the correction", "known_error": "This sort of defect wasn't checked systematically, but donors' levels deeper than 0.1 eV were 0.3 eV from measured ones on average, and anion vacancies' 0.5 eV."}, "notes": ["Charges from +2 to 0 were calculated, in a supercell of 72 atoms whose images lie 9.5 Å apart. There, at one mean-value k-point, away from Γ, VASP relaxed six defect structures with PBEsol, and then, with r²SCAN, the best at each charge that the defect held. A relaxation stops, often at its first step in the second functional, once it is predicted to gain under 4 meV more in the first or 8 meV in the second, and that gain is counted. One that runs out of steps may have up to 50 meV left. The size correction (after Kumagai and Oba) uses a static permittivity of 38 to 40 by axis.", "Only its likeliest places were calculated, so a lower one may have been missed. Only the nearest neighbours are listed, so longer bonds may be left out.", "In such a compound of Ta, HSE06's gap may be too wide as well as too narrow, and the levels' depths err with it.", "The remaining notes are on the crystal's structure and ground state.", "In a wide-gap oxide of Ti, V, Nb, Ta, Mo or W, the gap in r²SCAN is typically 0 to 15% below the measured edge of absorption, by our tests."], "caution": "Some of these results are doubtful; see the notes after them.", "structure": {"cell": {"a": 4.739, "c": 9.188}, "sites": [["Zn", "2a", 0, 0, 0], ["Ta", "4e", 0, 0, 0.332], ["O", "4f", 0.3109, 0.3109, 0], ["O", "8j", 0.2957, 0.2957, 0.323]], "relaxed_in": "r²SCAN", "starting_structure": "a calculated one from the Materials Cloud three-dimensional crystals database, as copied in the data set Massive Atomic Diversity"}, "values": {"host_band_gap_eV": 4.47, "stable_charges": null, "transition_levels": [{"charges": "+2/+1", "above_valence_band_eV": null, "below_conduction_band_eV": null}, {"charges": "+1/0", "above_valence_band_eV": null, "below_conduction_band_eV": null}]}, "ground_state": {"method": "r²SCAN", "program": "our DFT code", "energy_above_hull_meV_per_atom": 7, "magnetic_order": "none"}, "notes_on_the_results": {"notes": ["VASP then ran HSE06 on two of the defect's structures and on the perfect cell, with the atoms held. Those are the states that were stable in r²SCAN or might become so, and the hybrid hasn't tested any other charge. The valence-band top is the perfect cell's highest level, moved by r²SCAN's step from its k-point to the true top, and the gap of 4.5 eV is HSE06's by our DFT code. These values leave out spin–orbit coupling, which narrows the ground state's gap by 0.02 eV.", "The study in r²SCAN has these doubts. An electron traps itself beside it by 0.36 eV, and in the perfect crystal by 0.41 eV, so the defect hardly binds it, and the energy and levels at a charge of +1 aren't counted. The hybrid ran only on its structures, so a level beside a charge of +1 isn't settled here either.", "As the Fermi level rises through the gap, the defect's charge seems to go from +2 to +1, then 0. (+2/+1) isn't settled: at a charge of +1, the study in r²SCAN, with self-interaction taken out, traps its electron, and the hybrid binds it less than that study does, and by under 0.6 eV if at all, on a structure from that study. (+1/0) isn't settled: at a charge of +1, the study in r²SCAN, with self-interaction taken out, traps its electron, and the hybrid binds it less than that study does, and by under 0.6 eV if at all, on a structure from that study. It isn't known whether the defect can turn negative.", "Counting from the valence-band top, the study from r²SCAN's energies, in the same gap, has (+2/+1) at 4.11 eV; (+1/0) not settled. That study's energy at a charge of +1 isn't plain r²SCAN's, whose self-interaction tends to spread a carrier. The trapped electron's energy is taken from its orbital, as calculated in the same structure without that carrier. Not all of that study's levels are settled.", "At a charge of +2, it has 6 O at 1.90 to 2.32 Å.", "With self-interaction taken out, the study in r²SCAN traps an electron 0.36 eV from the conduction-band bottom, at a charge of +1. Methods can differ by half an eV or more on such a carrier, even on one structure.", "These further numbers aren't settled. A state at a charge of +1 isn't counted, since a carrier is bound less than in r²SCAN with its self-interaction taken out. If it is counted, then by HSE06's own states, at +2 and +1, (+2/+1) lies 0.08 eV below the conduction-band bottom.", "The remaining notes are on the crystal's structure and ground state.", "The crystal lies 7 meV per atom above another structure of this formula, a measured one (COD 2002311) in space group Pbcn."]}, "run_times": {"this_property": ["Our DFT code, r²SCAN single point (18 atoms, 75 k-points): 10 s on 4 vCPUs (AMD EPYC).", "Our DFT code, HSE06 single point with band energies (18 atoms, 32 k-points, bands at 1 k-point): 25 s on 16 vCPUs (AMD EPYC).", "Our DFT code, r²SCAN single point with band energies (18 atoms, 108 k-points, bands at 4 k-points): 9 s on 4 vCPUs (AMD EPYC).", "Our DFT code, r²SCAN DFPT Γ-point phonons, permittivity and Born charges with their ground state (18 atoms, 75 k-points, further k-points of its own for the field's response): 22 s on 16 vCPUs (AMD EPYC).", "pydefect, finite-size charge corrections, 12 runs: 2 to 4 s each on 4 vCPUs, summing to 34 s.", "Its runs, timed or not, include those on the perfect crystal, and the semilocal search for the defect's structures."]}}